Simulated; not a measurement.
{"formula": "AgCuInGaTe4", "space_group": "I-4", "property": "point defect", "of": {"defect": "Ce on Ag's site"}, "method": {"name": "r²SCAN+rVV10 supercell at one k-point, searched from several starting structures in PBEsol, corrected for its size, and set against HSE06's band edges", "program": "VASP 6.6.1, with our DFT code for the band edges and the permittivity, and pydefect 0.10.1 for the correction", "known_error": "Levels of a 4f shell weren't checked against measurement, but in r²SCAN Eu's lay 1.1 and 2.9 eV nearer the valence band, in two crystals, than an empirical model of spectra puts them; formation energies were 0.5 eV off for Schottky and Frenkel pairs, nearly all in halides, and a like calculation of neutral oxygen vacancies was 0.8 eV off."}, "notes": ["Charges from +3 to −3 were calculated, in a supercell of 48 atoms whose images lie 11.6 Å apart. There, at one mean-value k-point, away from Γ, VASP relaxed 29 defect structures with PBEsol, and then, with r²SCAN+rVV10, the best at each charge that the defect held. A relaxation stops, often at its first step in the second functional, once it is predicted to gain under 4 meV more in the first or 8 meV in the second, and that gain is counted. One that runs out of steps may have up to 50 meV left. The size correction (after Kumagai and Oba) uses a static permittivity of 12.8 to 13.4 by axis.", "Each charge's spin was chosen at a k-point that splits degenerate levels, and in PBEsol unless another came close there, so a higher one may be the true one. Only the nearest neighbours are listed, so longer bonds may be left out.", "The remaining notes are on the crystal's structure and ground state.", "r²SCAN+rVV10 puts Cu's and Ag's filled d levels too high, so such a compound's gap is typically 0.6 to 1.1 eV too narrow, and can close.", "With spin–orbit coupling a gap in r²SCAN+rVV10 is usually too narrow, so it needn't be nearer the real one than the gap without."], "caution": "Some of these results are doubtful; see the notes after them.", "structure": {"cell": {"a": 6.256, "c": 12.25}, "sites": [["Ag", "2a", 0, 0, 0], ["Cu", "2c", 0, 0.5, 0.25], ["In", "2d", 0, 0.5, 0.75], ["Ga", "2b", 0, 0, 0.5], ["Te", "8g", 0.2241, 0.2581, 0.3744]], "relaxed_in": "r²SCAN+rVV10", "starting_structure": "a calculated one from the Materials Project"}, "values": {"stable_charges": null, "transition_levels": null, "formation_energy_with_fermi_level_at_valence_band_top_eV": null, "formation_energy_with_fermi_level_in_mid_gap_eV": null}, "ground_state": {"method": "r²SCAN+rVV10", "program": "our DFT code", "energy_above_hull_meV_per_atom": 5, "magnetic_order": "none"}, "notes_on_the_results": {"notes": ["The band edges are HSE06's, by our DFT code, 1.1 eV apart. Aligned by the mean electrostatic potential, HSE06's valence-band top lies 0.35 eV below r²SCAN+rVV10's, and its conduction-band bottom 0.18 eV above r²SCAN+rVV10's, whose gap is 0.57 eV with the supercell's settings. These values leave out spin–orbit coupling, which narrows the ground state's gap by 0.18 eV. Unless it is said below, a deep level stays put while those edges move, so its depth changes by that edge's shift.", "The defect's levels aren't settled, since at a charge of +3, +2, +1 and 0 a run didn't finish or didn't settle, and at a charge of −1, −2 and −3 the whole cell rearranged. Started from the same rearrangement, the perfect supercell gains nothing that matters in PBEsol, so the rearrangement is the defect's own, and reaches too far for this cell.", "The study goes on without counting those runs of the defect, so none of the numbers below is settled. That leaves no calculated state at a charge of −2 and −3, though one there may be stable. It may lie far lower, so any formation energy below may be far too high, and any charge beyond those that were calculated is a guess. As the Fermi level rises through the gap, the defect's charge goes from +2 to 0. (+2/0) lies 0.69 eV above the valence-band top and 0.42 eV below the conduction-band bottom. It takes more than one electron at once (negative U), and there the charge +1 lies 0.27 eV higher.", "At a charge of +2, with one unpaired electron and 96% of the atoms' spin on one Ce, it has 4 Te at 3.06 Å, where Ag had 4 Te at 2.76 Å. At a charge of 0, with one unpaired electron and 94% of the atoms' spin on one Ce, it has 5 Te at 3.00 to 3.23 Å, 1 Cu at 3.28 Å, 1 Ga at 3.62 Å and 1 In at 3.64 Å, where Ag had 4 Te at 2.76 Å, and lies 1.3 Å off the site, and 3 Te atoms have moved 0.8 to 0.9 Å off their sites.", "Formation energy, not settled: 2.67 eV with the Fermi level in mid-gap (1.57 eV at the valence-band top and 2.94 eV at the conduction-band bottom), under the conditions of growth that favour the defect most, with chemical potentials, counted from the elements at 0 K, of −3.74 eV for Ce and 0.00 eV for Ag, in equilibrium with elemental Ag, solid AgInTe₂ from the Materials Project, solid CuGaTe₂ from the Materials Project, solid Ce₁₀Te₁₉ from the Materials Project, solid GaTe from the Materials Project and solid CuInTe₂ from the Materials Project. These energies put the crystal 5 meV per atom above its competing phases of other formulas, which is within the functional's error, so it is taken as level with them, which narrows the chemical potentials' range or fixes them.", "At a charge of +1 the defect can capture an electron from the conduction-band bottom, which frees 0.69 eV. Its luminescence isn't settled, since with the atoms held the charge of 0 didn't stay on the defect, so these numbers are only for information. The atoms then move, by 25.7 amu^½ Å in mass-weighted distance, and give 1.08 eV to phonons, which is more than that, so it gives off no light. By the forces that set off that motion, the phonons' mean energy is 3 meV, and so the Huang–Rhys factor is 337. The two states' parabolas cross 0.04 eV up, which is the classical barrier to capture without light. Any error in HSE06's gap passes into these energies. This capture is at the level (+1/0), 0.42 eV above the valence-band top and 0.69 eV below the conduction-band bottom. That isn't among the levels above, since the state at a charge of +1 misses being stable by 0.27 eV where it comes nearest. In that state, with two unpaired electrons and 78% of the atoms' spin on one Ce, it has 4 Te at 3.06 to 3.11 Å, where Ag had 4 Te at 2.76 Å.", "At a charge of +3, +2, +1, 0, −1, −2 and −3 at least one starting structure didn't settle, or rearranged the whole cell, and is left out. Where Ce has a partly filled d or f shell, its levels are less sure, since r²SCAN misplaces such a shell. Spin–orbit coupling is left out, though it is strong in the f shell of Ce.", "These further numbers aren't settled. A state at a charge of −3 isn't counted, since the whole cell rearranged. If it is counted, then by r²SCAN+rVV10's own states, at +3, +2, +1, 0, −1 and −3, the uncounted state at a charge of −3 misses being stable by 1.05 eV."]}, "run_times": {"this_property": ["Our DFT code, r²SCAN single point, 2 runs (8 atoms): 13 s (36 k-points) and 27 s (144 k-points) on 4 vCPUs (Intel Xeon Platinum 8488C).", "Our DFT code, r²SCAN single point with band energies, 3 runs (8 atoms): from 14 s (5×5×5 k-mesh, bands at 3 k-points) to 46 s (75 k-points, bands at 4 k-points) on 4 vCPUs, summing to 1.7 min.", "Our DFT code, HSE06 single point with band energies (8 atoms, 75 k-points, bands at 1 k-point): 69 s on 16 vCPUs (Intel Xeon).", "Our DFT code, r²SCAN DFPT Γ-point phonons, permittivity and Born charges with their ground state (8 atoms, 144 k-points, further k-points of its own for the field's response): 2.8 min on 16 vCPUs (Intel Xeon).", "pydefect, finite-size charge corrections, 23 runs: 2 to 3 s each on 4 vCPUs, summing to 56 s.", "Its runs, timed or not, include those on the perfect crystal, and any on an element, but not those behind its hull of competing phases."]}}